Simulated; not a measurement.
{"formula": "Rb4I2BrCl", "space_group": "P2/m", "property": "effective masses", "method": {"name": "r²SCAN+rVV10 without spin–orbit coupling or phonons, as the bare bands' conductivity masses, averaged over each edge's carriers at 300 K", "program": "The DFT code and BoltzTraP2 26.3.1", "known_error": "We have no test on bands as narrow as its holes', whose masses depend strongly on the functional, and whose real carriers often hop as small polarons, while in our tests the electrons' masses of 12 semiconductors were 8% off HSE06's."}, "notes": ["A carrier's mass is the harmonic mean over directions.", "The distance to the next band is the least at one k-point, among the states within 0.1 eV of the edge.", "Spin–orbit coupling on its heavy atoms can change the masses markedly.", "The remaining notes are on the crystal's structure and ground state.", "The gap of a halide in r²SCAN+rVV10 is typically 25 to 35% too narrow, by our tests.", "With spin–orbit coupling a gap in r²SCAN+rVV10 is usually too narrow, so it needn't be nearer the real one than the gap without."], "structure": {"cell": {"a": 8.558, "b": 4.94, "c": 8.588, "beta": 109.39}, "sites": [["Rb", "2m", 0.2483, 0, 0.7277], ["Rb", "2n", 0.264, 0.5, 0.2756], ["I", "1a", 0, 0, 0], ["I", "1e", 0.5, 0.5, 0], ["Br", "1f", 0, 0.5, 0.5], ["Cl", "1g", 0.5, 0, 0.5]], "relaxed_in": "r²SCAN+rVV10", "starting_structure": "a calculated one from the Alexandria database"}, "values": {"electron_mass_mₑ": 0.38, "electron_masses_by_direction_mₑ": {"normal to the ab plane": 0.36, "along a": 0.39, "along b": 0.39}, "electron_density_of_states_mass_mₑ": 0.37, "effective_density_of_conduction_states_at_300_K_per_cm3": 5.8e+18, "conduction_bottom_at": "Γ", "distance_to_the_next_conduction_band_eV": 0.82, "hole_mass_mₑ": 3.8, "hole_masses_by_direction_mₑ": {"along b": 1.9, "along a": 4.1, "normal to the ab plane": 42}, "hole_density_of_states_mass_mₑ": 5.2, "effective_density_of_valence_states_at_300_K_per_cm3": 3e+20, "valence_top_at": "Γ", "distance_to_the_next_valence_band_eV": 0.0}, "ground_state": {"method": "r²SCAN+rVV10", "program": "dft", "energy_above_hull_meV_per_atom": 13, "magnetic_order": "none"}, "run_times": {"this_property": ["r²SCAN+rVV10 single point with band energies, 6 runs (8 atoms, 32 k-points): from 6 s (bands at 46 k-points) to 18 s (bands at 278 k-points) on 16 vCPUs, summing to 65 s.", "BoltzTraP2, band interpolation and Boltzmann transport (8 atoms, 6 bands, 640 irreducible k-points): 17 s on 4 vCPUs (Intel Xeon).", "Together these used 18 vCPU-minutes."]}}